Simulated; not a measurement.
{"fragment": "cyclo[C(CO)CCHCHCH]", "formula": "C6H3O", "face": "Pt(111)", "about": "Part of a network of reactions for the thermal atomic layer deposition of Pt on itself. The slab was cut from the crystal at rev-vdW-DF2's lattice (a = 3.954 Å), and is 6.8 Å thick, with its lowest 50% of atoms held. In rev-vdW-DF2's tests of this slab with Cl, CO and an adatom, a finer k-mesh than the energies' moved an energy of adsorption by up to 0.02 eV (1.5%), a wider cell (where the site was the same) by 0.03 eV (1.7%), and more held layers by 0.04 eV (2.7%), where the percentages are of those energies' mean size.", "method": "Plane-wave PAW DFT. rev-vdW-DF2 made the structures and vibrations, from starts that learned potentials proposed, and r²SCAN+rVV10, optB88-vdW and RPBE are single points on those structures. optB88-vdW is close kin to rev-vdW-DF2, so their agreement shows little, and RPBE has no dispersion, so it binds large fragments too weakly. A star marks what is adsorbed. Each fragment is alone in its cell on a clean face, where a film that grows is crowded and rough. Energies are electronic, with no zero-point energy unless they say so. The slab is Pt76, with its lowest 38 atoms held, in a cell of 1.29 nm² by 22.5 Å, with a dipole correction. Its k-mesh is 2×2 shifted for structures and 3×3 shifted for energies, which are extrapolated from a Gaussian smearing of 0.2 eV. Each energy had a search for lower electronic states. rev-vdW-DF2's also tested for a magnet, and the other methods have spin only where it found one. Free molecules and solids were relaxed in rev-vdW-DF2 too, in cells and meshes of their own, and each method has one cutoff for them and the slab. Atoms count as bonded within 1.22 times the sum of their covalent radii plus 0.1 Å, and hollows of different stacking aren't told apart. Wavenumbers are with the slab held still, so by the reduced mass the stretch of a bond to one of its atoms is too low, by up to about half where that atom is much the lighter.", "search": "The learned potential PET-MAD relaxed 112 starts, which were made by docking it at random sites. It then tried 96 changes to the lowest. Another learned potential relaxed 144 more starts. DFT relaxed 2 of the proposed structures.", "known_errors": ["Against 9 binding energies of H, O and small molecules on Ru, Rh and Ir, derived from measurements, the mean absolute error was 0.33 eV (29% of the mean size) in rev-vdW-DF2, 0.49 (43%) in r²SCAN+rVV10, 0.33 (29%) in optB88-vdW and 0.29 (25%) in RPBE. In rev-vdW-DF2, all of them were too strong. RPBE's error is mostly that of NH₃ and two alkanes, which it binds too weakly or not at all. In rev-vdW-DF2, 7 differences between them of over 0.2 eV (0.61 on average) were 25% off, and 100% had the right sign. So rev-vdW-DF2 missed our pass mark (0.2 eV and 25%, with differences under 50% off and 85% right in sign). Trends between faces are barely tested. No measured case had a halogen, a precursor or a large ligand, or was on Mo or a compound.", "A random 75 early fragments were searched again, about three times as hard and from another seed. In rev-vdW-DF2 that found a state over 0.1 eV lower (3% of a mean formation energy) in 6 of them, by at most 0.8 eV. The larger ones among them had had about 50 to 65 starts on PET-MAD, where later ones have 112."], "first_starts_that_became_something_else_on_PET-MAD": {"cyclo[C(CO)CHCCHCH]*": 1, "cyclo[C(CO)CCHCCH]* + H*": 1, "cyclo[C(C)CCHCHCH]* + O*": 1}, "formation_energy_eV": {"reaction": "H2O(g) + 6 CH4(g) → cyclo[C(CO)CCHCHCH]* + 11.5 H2(g)", "rev-vdW-DF2": 7.08, "r²SCAN+rVV10": 7.77, "optB88-vdW": 7.09, "RPBE": 9.21, "range": "2.13 eV, 27% of their mean size (0.69 eV without RPBE)", "signs": "agree"}, "in_rev-vdW-DF2": {"bonded": "C to 1 Pt (×3); C to 3 Pt", "bonds_to_the_slab_Å": {"C2–Pt(s)": [2.03], "C3–Pt(s)": [2.17], "C4–Pt(s)": [1.96, 2.47, 2.51], "C5–Pt(s)": [2.17]}, "own_bonds_Å": {"O1–C2": 1.2, "C2–C3": 1.5, "C3–C4": 1.46, "C4–C5": 1.47, "C5–C7": 1.47, "C3–C9": 1.47, "C7–C9": 1.37}, "bader_charge_e": -0.13, "bader_charges_e": {"O1": -1.04, "C2": 0.95, "C3": -0.06, "C4": -0.12, "C5": -0.06, "C7": -0.01, "C9": -0.01}, "work_function_eV": {"clean": 5.95, "with_it": 5.51}, "d_band_centre_of_the_bonded_atoms_when_clean_eV": -2.18, "largest_move_of_a_slab_atom_Å": 0.18, "wavenumbers_cm-1": "73 101 128 227 247 258 277 353 454 537 586 626 693 734 792 804 895 899 996 1053 1077 1155 1200 1253 1324 1461 1719 3044 3120 3140", "poses_and_their_eV_above_it_on_the_structures_mesh": [["C to 1 Pt (×3); C to 3 Pt", 0.0], ["C to 1 Pt (×5); C to 2 Pt", 0.1]], "structure_Å": "O1 0.00 0.00 2.98; C2 0.75 -0.07 2.04; C3 2.21 0.29 2.04; C4 3.17 -0.70 1.54; C5 4.46 -0.38 2.15; H6 5.15 -1.17 2.46; C7 4.23 0.77 3.03; H8 5.01 1.24 3.63; C9 2.91 1.14 3.00; H10 2.44 1.94 3.56; Pt(s) 0.20 -0.66 0.18; Pt(s) 2.41 1.10 0.03; Pt(s) 2.77 -1.93 0.07; Pt(s) 5.12 -0.05 0.10"}, "run_times": ["a search for a fragment's poses with the learned potential PET-MAD (86 atoms): 483 s on 16 vCPUs (AMD EPYC).", "relaxations with a learned potential, and not DFT (86 atoms): 12 s on one shared H100.", "rev-vdW-DF2 relaxation of a slab, 3 runs (76 to 86 atoms): 85 to 212 s each on 16 vCPUs (Intel Xeon).", "rev-vdW-DF2 single point on a slab, with a search for lower electronic states, 3 runs (76 to 86 atoms): 46 to 482 s each on 16 vCPUs (AMD EPYC, Intel Xeon).", "r²SCAN+rVV10 single point on a slab, with a search for lower electronic states, 2 runs (76 to 86 atoms): 208 to 637 s each on 16 vCPUs (AMD EPYC, Intel Xeon).", "optB88-vdW single point on a slab, with a search for lower electronic states, 2 runs (76 to 86 atoms): 71 to 96 s each on 16 vCPUs (AMD EPYC).", "RPBE single point on a slab, with a search for lower electronic states, 2 runs (76 to 86 atoms): 78 to 104 s each on 16 vCPUs (AMD EPYC, Intel Xeon).", "rev-vdW-DF2 force constants of an adsorbate by finite differences in the DFT code, 2 runs (86 atoms): 669 to 1,445 s each on 16 vCPUs (AMD EPYC, Intel Xeon)."]}